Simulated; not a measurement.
{"formula": "CrSbF10", "space_group": "P2_1/c", "property": "magnetic ground state among collinear orders", "method": {"name": "r²SCAN+U+rVV10 (U = 1 eV on Cr)", "program": "dft", "known_error": "On oxides and halides with a U in our tests, it told rightly whether a magnet has a net moment or is an antiferromagnet in 158 of 184, missed measured ordered moments by 0.3 μB on average, and gave an order to 10 of 11 that really have none. Its competing phases and elements may have used one too. Put on one zero, their energies agreed within 0.13 meV per atom in nine of ten, but about one magnetic run in fifty ended in another state."}, "notes": ["The moments are spins alone, and a site's is that within a sphere whose radius is about 0.4 of its atom's shortest bond.", "A label such as F1 counts that element's sites, in the structure's order.", "The values with spin–orbit coupling rest on a further run, with no atom moved and the spins started along c. All the others leave it out.", "In our tests on five chlorides and bromides, the gap in r²SCAN with a U was up to 1.5 eV too narrow. We have tested no fluoride, whose gap may be several eV too narrow."], "caution": "Some of these results are doubtful; see the notes after them.", "values": {"magnetic_order": "ferromagnetic", "kind_of_order_is_decided_in_this_method": false, "net_moment_μB_per_formula_unit": 1.0, "magnetisation_T": 0.075, "site_moments_μB": {"Cr": 0.83, "F1": -0.06, "F8": 0.04, "F9": -0.06, "F10": 0.04}, "with_spin_orbit": {"sizes_of_spin_moments_μB": {"Cr": 0.83}, "net_spin_moment_μB_per_formula_unit": 1.0}, "without_it_on_the_same_k_points": {"sizes_of_spin_moments_μB": {"Cr": 0.83}, "net_spin_moment_μB_per_formula_unit": 1.0}, "list_of_orders": [{"order": "parallel spins", "energy_meV_per_magnetic_atom": 0}, {"order": "spins opposed in none of the Cr–Cr pairs at 5.28 Å, none at 5.35 Å, all at 5.94 Å and all at 7.39 Å", "energy_meV_per_magnetic_atom": 0.0}, {"order": "spins opposed in half of the Cr–Cr pairs at 5.28 Å, none at 5.35 Å, half at 5.94 Å and none at 7.39 Å", "energy_meV_per_magnetic_atom": 0.0}, {"order": "spins opposed in half of the Cr–Cr pairs at 5.28 Å, none at 5.35 Å, half at 5.94 Å and all at 7.39 Å", "energy_meV_per_magnetic_atom": 0.0}, {"order": "spins opposed in all of the Cr–Cr pairs at 5.28 Å, none at 5.35 Å, none at 5.94 Å and all at 7.39 Å", "energy_meV_per_magnetic_atom": 0.1}]}, "structure": {"cell": {"a": 5.354, "b": 9.859, "c": 11.879, "beta": 99.41}, "sites": [["Cr", "4e", 0.3306, 0.2451, 0.2106], ["Sb", "2a", 0, 0, 0], ["Sb", "2c", 0, 0, 0.5], ["F", "4e", 0.0388, 0.1968, 0.2308], ["F", "4e", 0.0856, 0.5788, 0.6445], ["F", "4e", 0.1296, 0.0856, 0.6482], ["F", "4e", 0.1825, 0.6571, 0.0459], ["F", "4e", 0.2098, 0.159, 0.0546], ["F", "4e", 0.2723, 0.0688, 0.4377], ["F", "4e", 0.2813, 0.5797, 0.453], ["F", "4e", 0.4143, 0.1741, 0.8362], ["F", "4e", 0.4576, 0.6848, 0.8617], ["F", "4e", 0.4919, 0.1012, 0.2504]], "relaxed_in": "r²SCAN+U+rVV10 (U = 1 eV on Cr)", "starting_structure": "a calculated one from the Materials Project"}, "ground_state": {"method": "r²SCAN+U+rVV10", "program": "dft", "energy_above_hull_meV_per_atom": 0}, "notes_on_the_results": {"notes": ["By their coarse meshes of k-points, the list's energies can be several meV off.", "The lowest orders that were compared lie within 1 meV per magnetic atom of each other, so in this method the crystal would order only below about 10 K, if at all, unless other pairs of spins couple more strongly.", "The magnetic order is undecided, since the lowest states are too close to rank with confidence. One of them has opposed spins and no net moment, and the values are for another.", "This is the lowest state found from 14 collinear starts. The list's distances and energies, per Cr, are from rougher runs with fewer k-points, on the structure relaxed from parallel spins. With the full k-points, and relaxed only where that promised a gain, the best other state lies within 0.1 meV per Cr of it. In the rougher runs, an opposed order at +0.1 meV per Cr has a gap in r²SCAN+U+rVV10 that is 0.07 eV wider than parallel spins'. The list leaves out further states, from 0.0 up.", "The electrons with a U may settle in several states, and this is the lowest that a search found in this cell."]}}